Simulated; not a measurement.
{"title": "A matched pair for the selective deposition of Ru: Ru(PhEt)(Et-chd), with no inhibitor, on H-covered Ru and on SiO₂", "precursor": "Ru(PhEt)(Et-chd) [(1-ethyl-1,4-cyclohexadiene)(ethylbenzene)ruthenium]", "co-reactant": "H₂ [hydrogen]", "series": ["Selective deposition: Ru(PhEt)(Et-chd) [(1-ethyl-1,4-cyclohexadiene)(ethylbenzene)ruthenium], with no inhibitor, on two surfaces. The first is each member in turn, and the second is amorphous SiO₂ with 4.1 OH per nm²", "Selective deposition: each precursor, with no inhibitor, on two surfaces. The first is Ru(0001), with a full layer of H in fcc hollows, and the second is amorphous SiO₂ with 4.1 OH per nm²"], "method": "Plane-wave PAW DFT, on periodic slabs. Learned potentials quenched any glass and proposed the poses and paths, and r²SCAN+rVV10 refined the lowest, so it gives the structures, bond lengths and charges. The other functionals' energies are single points on those structures, with hybrids only where the slab has a gap. A lower pose or path may exist, and only a few sorts of first reaction were searched.", "known_errors": "Such calculations failed our test of whether they predict a measured selectivity. A kinetic rule, which we fixed beforehand, turned their energies into a call of growth on one surface, on the other, or with no selectivity. It was right for 22 of 50 published cases (44%), where always saying “no selectivity” is right for 25. Of the 25 selective cases it got 6 and had 3 backwards, and it called 9 of the other 25 selective. Where all the functionals agreed it was right for 19 of 38. On 24 further cases it got 11, as does that same guess. This tests the slabs, the energies and that rule together, and says nothing of any one energy's accuracy. The simpler comparisons of rates that are given here weren't tested themselves, and neither they nor the methods' agreement should be read as a forecast of whether or where a film grows. Each surface is one small, ideal patch, which is taken to stay as it is. A rate is that of the most reactive site that was found, however scarce, so a face with few such sites can seem as reactive as one with many. Steps, grain boundaries, dirt, later reactions, the precursor's decomposition in the gas and the growth of nuclei are left out, so a ratio of first steps' rates isn't a film's selectivity. This method's transition states missed our check against measurements: r²SCAN+rVV10 put 18 of 19, mostly of small molecules on silicon and metals, lower against the gas than experiments do, and was off by 0.38 eV on average (76% of their mean size, or 3.7 decades in a rate at 250 °C), and rev-vdW-DF2 by 0.30 eV (59%). A second check judged r²SCAN+rVV10's mean errors by pass marks that we fixed beforehand. Its measurements are mostly of small molecules, and its desorptions mostly of weakly bound ones, near 200 K. The 55 free-energy barriers to desorption from metals were 22% off, mostly too high, which passes, but is no better than guessing one value for all (rev-vdW-DF2 was 30% off, mostly too low, and misses). Without Au and Ag r²SCAN+rVV10's error is 32%, which would miss. The 31 on bare oxides and graphite were 18% off, which passes (rev-vdW-DF2 was 29% off, and misses). The 20 prefactors of desorption were 1.5 decades off, mostly too high, which only just passes, but is no better than guessing one value for all. The 16 free-energy barriers to a first reaction on metals were 26% off, mostly too low, which misses (rev-vdW-DF2 was 26% off, mostly too low, and misses). The 14 free-energy barriers to a layer's decomposition on metals were 51% off, mostly too high, which misses, and is no better than guessing one value for all (rev-vdW-DF2 was 50% off, and misses). The worst was four times too high, in a perfect layer that left its fragments no free site, and 3 more layers gave no value. The 10 chances that a precursor reacts at a collision were 4.2 decades off, too high in 8, which misses, and is no better than guessing one value for all (rev-vdW-DF2 was 4.0 decades off, too high in 8, and misses). About half of those references are our estimates from the dose that saturates a face, whereas the calculation is for its best site. The 12 chances that H₂ or CH₄ reacts at a collision with a metal were 1.6 decades off, too high in 12, which passes (rev-vdW-DF2 was 1.0 decades off, too high in 10, and passes). The 43 full layers' densities were 27% off, which misses. On metals the outcome was right for 42 of 43 molecules that react on heating, and 18 of 27 that leave whole, which misses. Another 5 of its slowest cases hadn't ended. No rate was checked for a precursor of Mo, Ru or Hf, on a native oxide, or for any precursor on a layer. The SiO₂ slab isn't in its lowest form. The values here count from the slab as it was prepared, unless they say otherwise.", "definitions": "Energies are electronic ones, in eV, with no zero-point term. A binding energy, a top and a reaction energy count from the surface and the molecule apart, and are negative where they lie lower. A reaction's top is its highest saddle, or what stands in for one, and its products may lie higher still. Its barrier is that top above the whole molecule's bound state, as it's given. No barrier was searched between that state and the gas or a path's start, so the desorption barrier is taken as the binding's size. A reaction's values are those of the site where its path was followed, and its product may lie lower at another. A table of the fastest reaction's rates takes each method's own fastest at each temperature. A star marks what is bound to the surface, and ·H a molecule or ligand that has taken up a hydrogen.", "rates": {"about": "Rates are by transition-state theory, from each named method's energies on r²SCAN+rVV10's structures, with a value for each temperature. The spread is the range of the methods' logarithms. rev-vdW-DF2 and optB88-vdW are close kin, so their agreement shows little. Gases are ideal, with their translation, rigid rotation, symmetry number and spin. Calculated vibrations are r²SCAN+rVV10's harmonic ones, of the whole molecule and of the surface's light atoms that it engages. A small imaginary one counts as real, and any under 50 cm⁻¹ is raised to that. Estimated vibrations come from a rule of ours, which turns a gas's rigid motions into soft vibrations and is fitted to calculated ones, so their prefactors are only typical ones. On 919 calculated states, most of them outside that fit, it misses the free energy's thermal part by 12% on average (about 13-fold in a rate at 280 °C), and by far more with bulky ligands, so it's shifted to match a like calculated state where there is one. Where H₂ meets a precursor's fragment, the estimate for a top or an added product is instead the median of the like calculated ones, which misses those by 7% on average. Every site is taken to cover 0.2 nm², to match the calculated one, to ignore its neighbours and to trap each molecule that strikes it while it's empty. Desorption follows from that by detailed balance. “At once” marks a constant over kT/h, about 10¹³ s⁻¹, where this theory fails and no spread is given. A reaction's rate is how fast an unreacted site is converted for good, if that were its only reaction. A product can fall back until its by-product leaves, or until a further step uses it up, which is assumed to take a second. Only the time that a site spends unreacted is counted, so a rate can exceed that step's. An H atom that splits off an arriving molecule on a metal is assumed not to return. The rate includes the wait for a molecule, so it can't exceed the collisions, and methods that all reach that limit may still differ on the barrier. Tunnelling, other conformers and a weakly bound molecule's free gliding are left out, so the spread isn't the whole error. These are single steps on an ideal face, and not rates of growth.", "celsius": [150, 250, 350], "pressures_Pa": {"precursor": 10, "co-reactant": 100}}, "surfaces": {"H-covered Ru": {"is": "Ru(0001), with a full layer of H in fcc hollows", "work_function_eV": {"r²SCAN+rVV10": 5.07}}, "SiO₂": {"is": "amorphous SiO₂ with 4.1 OH per nm²", "note": "This is one patch of 1.5 nm² of one glass, whose sites differ from each other and from other patches'. It has strained small rings, and hollows about 5 Å deep.", "its_form_here": "These are the values of another form of the surface, 0.02 eV below the prepared one in r²SCAN+rVV10, to which it relaxed once a molecule was taken off.", "slab's_band_edges_from_the_vacuum_eV": {"r²SCAN+rVV10": {"highest_filled": -7.92, "lowest_empty": -1.73}, "HSE06-D3(BJ)": {"highest_filled": -8.86, "lowest_empty": -1.54}}}}, "precursor_on_the_clean_surfaces": {"H-covered Ru": {"cell": "1.01 nm², 80 atoms before the gas, 3×3 k-points and 510 eV", "doubts": ["A ligand's leaving with one of the face's H wasn't among the sorts that were searched, and its top might be lower.", "Some of these results are doubtful; see the notes after them."], "whole_molecule": {"shortest_distances_Å": {"its H to the face's Ru": 2.77}, "bader_charge_of_the_bound_molecule_e": 0.23, "binding_energy_eV": {"r²SCAN+rVV10": -1.23, "rev-vdW-DF2": -1.04, "optB88-vdW": -1.34, "spread": "0.30 eV (24%)"}, "vibrations": "calculated", "desorption": {"log10_prefactor_per_second_at_250_C": 17.7, "log10_rate_constant_per_second": {"r²SCAN+rVV10": [4.2, 6.8, 8.5], "rev-vdW-DF2": [6.4, 8.6, 10.0], "optB88-vdW": [2.8, 5.7, 7.6], "spread": [3.6, 2.9, 2.4]}}}, "fastest_reaction_by_r²SCAN+rVV10_at_250_C": {"equation": "Ru(PhEt)(Et-chd) → C₁₆H₂₁Ru* + H*, by C–H scission", "doubts": ["Some of these results are doubtful; see the notes after them."], "sort": "scission of one of its C–H bonds", "lengths_at_its_top_Å": {"C–H, parting": 1.6}, "bader_charge_of_the_gas's_atoms_at_its_end_e": 0.64, "barrier_eV": {"r²SCAN+rVV10": 0.61, "rev-vdW-DF2": 0.65, "optB88-vdW": 0.75, "spread": "0.14 eV (23%)"}, "top_eV": {"r²SCAN+rVV10": -0.62, "rev-vdW-DF2": -0.4, "optB88-vdW": -0.6, "spread": "0.22 eV (35%)"}, "reaction_energy_eV": {"r²SCAN+rVV10": -1.21, "rev-vdW-DF2": -0.88, "optB88-vdW": -1.11, "spread": "0.33 eV (27%)"}, "vibrations": "calculated", "log10_prefactor_per_second_at_250_C": 12.8, "notes_on_the_results": {"doubts": ["By r²SCAN+rVV10 at 250 °C its H could return within a second, so its rate holds only if that H is carried off.", "On its path the molecule comes near its periodic image, so the values include that contact."]}}, "log10_rate_of_the_fastest_reaction_per_site_per_second": {"r²SCAN+rVV10": [4.2, 4.1, 3.8], "rev-vdW-DF2": [3.7, 2.9, 2.3], "optB88-vdW": [4.1, 4.0, 3.7], "spread": [0.5, 1.2, 1.5]}, "other_reactions": [{"equation": "Ru(PhEt)(Et-chd) → Ru(PhEt)* + Et-chd*", "doubts": ["Some of these results are doubtful; see the notes after them."], "r²SCAN+rVV10": {"top_eV": 0.0, "reaction_energy_eV": -2.52}, "notes_on_the_results": {"doubts": ["One of its bonds parts where no saddle was located, so its saddle is that of another stage.", "Its saddle is very loose, or another motion's.", "On its path the molecule comes near its periodic image, so the values include that contact.", "Its reaction energy is that of a lower form of the product, to which no way was calculated."]}}, {"equation": "Ru(PhEt)(Et-chd) → Ru(Et-chd)* + PhEt*", "doubts": ["Some of these results are doubtful; see the notes after them."], "r²SCAN+rVV10": {"top_eV": 0.04, "reaction_energy_eV": -1.87}, "notes_on_the_results": {"doubts": ["Another proposed path, which might be lower, came to nothing in DFT.", "Its saddle is very loose, or another motion's.", "On its path the molecule comes near its periodic image, so the values include that contact."]}}], "notes_on_the_results": {"doubts": ["The bound molecule comes within 2.5 Å of its periodic image, so its energy includes that contact."]}}}, "co_reactant_on_the_clean_surface": {"H-covered Ru": {"cell": "1.01 nm², 80 atoms before the gas, 3×3 k-points and 510 eV", "whole_molecule": {"shortest_distances_Å": {"its H to the face's Ru": 3.38}, "bader_charge_of_the_bound_molecule_e": -0.01, "binding_energy_eV": {"r²SCAN+rVV10": -0.04, "rev-vdW-DF2": -0.04, "optB88-vdW": -0.06, "spread": "0.02 eV"}, "vibrations": "calculated", "desorption": {"log10_prefactor_per_second_at_250_C": 11.2, "log10_rate_constant_per_second": {"r²SCAN+rVV10": [11.7, 11.7, 11.6], "rev-vdW-DF2": [11.7, 11.7, 11.6], "optB88-vdW": [11.6, 11.5, 11.5], "spread": [0.1, 0.2, 0.1]}}}, "fastest_reaction_by_r²SCAN+rVV10_at_250_C": {"equation": "H₂ → H* + H*", "doubts": ["Some of these results are doubtful; see the notes after them."], "sort": "scission of its H–H bond", "lengths_at_its_top_Å": {"H–H, parting": 1.41}, "bader_charge_of_the_gas's_atoms_at_its_end_e": -0.11, "barrier_eV": {"r²SCAN+rVV10": 0.73, "rev-vdW-DF2": 0.85, "optB88-vdW": 1.01, "spread": "0.28 eV (38%)"}, "top_eV": {"r²SCAN+rVV10": 0.69, "rev-vdW-DF2": 0.8, "optB88-vdW": 0.95, "spread": "0.26 eV (38%)"}, "reaction_energy_eV": {"r²SCAN+rVV10": 0.49, "rev-vdW-DF2": 0.62, "optB88-vdW": 0.72, "spread": "0.23 eV (47%)"}, "vibrations": "calculated", "log10_prefactor_per_second_at_250_C": 9.1, "notes_on_the_results": {"doubts": ["By r²SCAN+rVV10 at 250 °C its H could return within a second, so its rate holds only if that H is carried off.", "Its reaction energy is that of a lower form of the product, to which no way was calculated."]}}, "log10_rate_of_the_fastest_reaction_per_site_per_second": {"r²SCAN+rVV10": [-4.2, -2.7, -1.7], "rev-vdW-DF2": [-5.6, -3.8, -2.6], "optB88-vdW": [-7.4, -5.2, -3.8], "spread": [3.2, 2.5, 2.1]}}}, "co_reactant_on_what_the_precursor_leaves_at_250_C": {"SiO₂": {"the_fragment": "It's the product of O–H* + Ru(PhEt)(Et-chd) → O–Ru(PhEt)(Et-chd·H)*. The fragment is taken as given. By r²SCAN+rVV10 at 250 °C and 10 Pa it forms at 10^3.9 s⁻¹ for each site, and falls back at 10^7.6 s⁻¹. That first reaction has doubts of its own. ·H₂ marks a ligand that has taken up two hydrogens. An atom that is called the face's may be the fragment's.", "cell": "1.45 nm², 140 atoms before the gas, 1×1 k-points and 540 eV", "whole_molecule": {"shortest_distances_Å": {"its H to the face's O": 2.64}, "bader_charge_of_the_bound_molecule_e": 0.0, "binding_energy_eV": {"r²SCAN+rVV10": -0.07, "rev-vdW-DF2": -0.08, "optB88-vdW": -0.11, "HSE06-D3(BJ)": -0.09, "ωB97M-V": -0.09, "spread": "0.04 eV"}, "vibrations": "calculated", "desorption": {"log10_rate_constant_per_second": {"r²SCAN+rVV10": ["at once", "at once", "at once"], "rev-vdW-DF2": ["at once", "at once", "at once"], "optB88-vdW": [12.9, 12.9, 13.0], "HSE06-D3(BJ)": ["at once", "at once", 13.1], "ωB97M-V": ["at once", "at once", 13.1]}}}, "fastest_reaction_by_r²SCAN+rVV10_at_250_C": {"equation": "Ru(PhEt)(Et-chd·H)* + H₂ → RuH(PhEt)(Et-chd·H)* + H*, with that H on an atom that held the fragment, and then RuC₁₆H₂₄ leaves to the gas", "doubts": ["Some of these results are doubtful; see the notes after them."], "sort": "scission of its H–H bond across the fragment's bond to the face", "lengths_at_its_top_Å": {"H–H, parting": 0.75, "H–O, forming": 2.53, "Ru–H, forming": 3.1}, "barrier_eV": {"r²SCAN+rVV10": 0.83, "rev-vdW-DF2": 0.83, "optB88-vdW": 0.8, "HSE06-D3(BJ)": 0.71, "ωB97M-V": 0.74, "spread": "0.12 eV (14%)"}, "reaction_energy_with_the_by_product_in_the_gas_eV": {"r²SCAN+rVV10": 1.11, "rev-vdW-DF2": 1.04, "optB88-vdW": 1.51, "HSE06-D3(BJ)": 1.09, "ωB97M-V": 1.23, "spread": "0.47 eV (42%)"}, "desorption_barrier_of_the_by_product_eV": {"r²SCAN+rVV10": 1.49, "rev-vdW-DF2": 1.35, "optB88-vdW": 1.76, "HSE06-D3(BJ)": 1.61, "ωB97M-V": 1.59, "spread": "0.41 eV (28%)"}, "vibrations": "calculated and estimated", "log10_prefactor_per_second_at_250_C": 12.2, "notes_on_the_results": {"doubts": ["Its saddle is very loose, or another motion's.", "Its by-product was taken away and the rest relaxed. A short scan of any bond that held it met nothing harder than the reaction itself, but no saddle was searched for, so the rate is an upper limit.", "A path with a saddle 0.68 eV lower was passed over, for its poorer product or its other stages."]}}, "log10_rate_of_the_fastest_reaction_per_site_per_second": {"r²SCAN+rVV10": [-4.1, -2.4, -1.2], "rev-vdW-DF2": [-4.1, -2.4, -1.2], "optB88-vdW": [-3.3, -1.9], "HSE06-D3(BJ)": [-1.9, -0.7, 0.1], "ωB97M-V": [-3.2, -1.7, -0.4]}, "other_reactions": [{"equation": "Ru(PhEt)(Et-chd·H)* + H₂ → RuH(PhEt)* + Et-chd·H₂", "r²SCAN+rVV10": {"reaction_energy_with_the_by_product_in_the_gas_eV": 0.34}, "notes_on_the_results": {"doubts": ["A path with a saddle 0.34 eV lower was passed over, for its poorer product or its other stages."]}}, {"equation": "Ru(PhEt)(Et-chd·H)* + H₂ → Ru(Et-chd·H)(H₂)* + PhEt", "doubts": ["Some of these results are doubtful; see the notes after them."], "r²SCAN+rVV10": {"reaction_energy_with_the_by_product_in_the_gas_eV": 1.36}, "notes_on_the_results": {"doubts": ["Its top is a constrained structure, and no saddle."]}}]}}, "comparison": {"about": "These are calculated steps on ideal slabs, and no forecast of whether or where a film grows, even where the methods agree. A rule that we built on such steps called 22 of 50 published cases of selective deposition rightly (44%), where always saying “no selectivity” gets 25. What follows comes from the same states as the rates above. The precursor's uptake is how often an empty site gains it for at least a second. Where the bound molecule stays that long, every collision is assumed to count, less any that a calculated saddle before that state turns back. Otherwise it's the collisions times the chance of its likeliest reaction that leaves its central atom there. It has a range where a product can fall back or carry that atom off, or where the whole molecule, if it ignored its neighbours, would fill most sites but leaves within a second, as the further step that uses that state up takes a second or no time. Where r²SCAN+rVV10 has a by-product leave within that second, its calculated exit is the further step, and gives no range.", "log10_of_the_precursor's_uptake_on_H-covered Ru_over_that_on_SiO₂": {"r²SCAN+rVV10": ["0.0 to 4.4", "0.2 to 7.4", "0.6 to 8.2"], "rev-vdW-DF2": ["0.0 to 6.1", "0.2 to 8.0", "0.4 to 7.5"], "optB88-vdW": [0.9, "-0.1 to 4.5", "-0.4 to 5.4"], "spread": [5.2, 3.5, 2.8]}, "at_250_C": "By r²SCAN+rVV10, on H-covered Ru the precursor is taken up by reacting (Ru(PhEt)(Et-chd) → C₁₆H₂₁Ru* + H*, by C–H scission), at about 10^4 s⁻¹. On H-covered Ru that holds only if the H that it loses doesn't return. On SiO₂ the precursor is taken up by reacting (O–H* + Ru(PhEt)(Et-chd) → O–Ru(PhEt)(Et-chd·H)*), at very roughly 10^-3 s⁻¹, or at very roughly 10^4 s⁻¹ if that product, which can fall back, is used up at once. On SiO₂ the top is approximate, so the rate is rough. On SiO₂ part of that reaction's way has no calculated top, so the rate may be too high. On SiO₂ that reaction may have an easier way than the one that is given, so the rate may be too low. Its calculated uptake is left undecided between the two by all 3 methods."}, "run_times": {"about": "Measured hours of all the calculations that this pair draws on, most of which other records share. A card is a GPU.", "programs": ["dft", "dft", "PET-MAD-S 1.6.0", "simple-dftd3 1.7"], "r²SCAN+rVV10": {"core_hours": 1628.71, "card_hours": 0.61}, "rev-vdW-DF2": {"core_hours": 66.6}, "optB88-vdW": {"core_hours": 72.24}, "HSE06-D3(BJ)": {"core_hours": 30.07, "card_hours": 0.14}, "ωB97M-V": {"core_hours": 180.86, "card_hours": 0.37}, "searches, and other runs": {"core_hours": 397.68, "card_hours": 0.26}}}